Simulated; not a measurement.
{"fragment": "CpH", "formula": "C5H6", "abbreviations": {"CpH": "cyclopentadiene, C5H6"}, "face": "θ-CuAl₂(001)", "about": "Part of a network of reactions for the thermal atomic layer deposition of CuAl2 on itself. The slab was cut from the crystal at rev-vdW-DF2's lattice (a = 6.044, c = 4.870 Å), and is 7.1 Å thick, with its lowest 55% of atoms held and Al outermost. In rev-vdW-DF2 it had the lowest surface energy of 29 endings of 9 low-index faces that aren't polar, each in its smallest cell, at chemical potentials midway between those of the film's equilibria with its two neighbouring solids. In rev-vdW-DF2's tests of this slab with Cl, CO and an adatom, a finer k-mesh than the energies' moved an energy of adsorption by up to 0.07 eV (5.8%), a wider cell (where the site was the same) by 0.02 eV (1.8%), and more held layers by 0.10 eV (8.0%), where the percentages are of those energies' mean size. The film is taken to be this form of the crystal, though it may grow in another, or be amorphous.", "method": "Plane-wave PAW DFT. rev-vdW-DF2 made the structures and vibrations, from starts that learned potentials proposed, and r²SCAN+rVV10, optB88-vdW and RPBE are single points on those structures. optB88-vdW is close kin to rev-vdW-DF2, so their agreement shows little, and RPBE has no dispersion, so it binds large fragments too weakly. A star marks what is adsorbed. Each fragment is alone in its cell on a clean face, where a film that grows is crowded and rough. Energies are electronic, with no zero-point energy unless they say so. The slab is Al64Cu24, with its lowest 48 atoms held, in a cell of 1.46 nm² by 25 Å, with a dipole correction. Its k-mesh is 3×3 for structures and 3×3 for energies, which are extrapolated from a Gaussian smearing of 0.2 eV. Each energy had a search for lower electronic states. rev-vdW-DF2's also tested for a magnet, and the other methods have spin only where it found one. Free molecules and solids were relaxed in rev-vdW-DF2 too, in cells and meshes of their own, and each method has one cutoff for them and the slab. Atoms count as bonded within 1.22 times the sum of their covalent radii plus 0.1 Å, and hollows of different stacking aren't told apart. Wavenumbers are with the slab held still, so by the reduced mass the stretch of a bond to one of its atoms is too low, by up to about half where that atom is much the lighter.", "search": "The learned potential PET-MAD relaxed 112 starts, which were made by docking it at random sites. It then tried 96 changes to the lowest. Another learned potential relaxed 144 more starts. DFT relaxed 5 of the proposed structures.", "known_errors": ["Against 9 binding energies of H, O and small molecules on Ru, Rh and Ir, derived from measurements, the mean absolute error was 0.33 eV (29% of the mean size) in rev-vdW-DF2, 0.49 (43%) in r²SCAN+rVV10, 0.33 (29%) in optB88-vdW and 0.29 (25%) in RPBE. In rev-vdW-DF2, all of them were too strong. RPBE's error is mostly that of NH₃ and two alkanes, which it binds too weakly or not at all. In rev-vdW-DF2, 7 differences between them of over 0.2 eV (0.61 on average) were 25% off, and 100% had the right sign. So rev-vdW-DF2 missed our pass mark (0.2 eV and 25%, with differences under 50% off and 85% right in sign). Trends between faces are barely tested. No measured case had a halogen, a precursor or a large ligand, or was on Mo or a compound.", "A random 75 early fragments were searched again, about three times as hard and from another seed. In rev-vdW-DF2 that found a state over 0.1 eV lower (3% of a mean formation energy) in 6 of them, by at most 0.8 eV. The larger ones among them had had about 50 to 65 starts on PET-MAD, where later ones have 112."], "adsorption_energy_eV": {"reaction": "CpH(g) → CpH*", "rev-vdW-DF2": -1.52, "r²SCAN+rVV10": -1.73, "optB88-vdW": -1.57, "RPBE": -0.62, "range": "1.11 eV, 82% of their mean size (0.21 eV without RPBE)", "signs": "agree"}, "formation_energy_eV": {"reaction": "5 CH4(g) → CpH* + 7 H2(g)", "rev-vdW-DF2": 4.48, "r²SCAN+rVV10": 5.04, "optB88-vdW": 4.4, "RPBE": 5.88, "range": "1.48 eV, 30% of their mean size (0.64 eV without RPBE)", "signs": "agree"}, "desorption": {"about": "Whole, by detailed balance with an ideal gas, assuming that every collision sticks with no barrier, on 15 sites a nm². It may react sooner. The adsorbate's atoms vibrate harmonically on a rigid slab, with imaginary modes and those under 50 cm⁻¹ raised to that, which understates the entropy of what is loosely bound.", "°C": [200, 300, 400], "rev-vdW-DF2_zero_point_change_on_adsorbing_eV": 0.03, "free_energy_of_adsorption_at_10_Pa_eV": {"rev-vdW-DF2": [-0.16, 0.12, 0.39], "r²SCAN+rVV10": [-0.36, -0.09, 0.19], "optB88-vdW": [-0.21, 0.07, 0.34], "RPBE": [0.75, 1.02, 1.3]}, "log10_rate_constant_per_s": {"rev-vdW-DF2": [2.3, 5.0, 6.9], "r²SCAN+rVV10": [0.1, 3.2, 5.3], "optB88-vdW": [1.8, 4.6, 6.5], "RPBE": [12.0, 13.0, 13.6], "range": [11.9, 9.8, 8.3], "range_without_RPBE": [2.2, 1.8, 1.6]}}, "in_rev-vdW-DF2": {"bonded": "C to 1 Al (×2)", "bonds_to_the_slab_Å": {"C5–Al(s)": [2.06], "C10–Al(s)": [2.06]}, "own_bonds_Å": {"C1–C3": 1.37, "C3–C5": 1.49, "C5–C7": 1.54, "C1–C10": 1.49, "C7–C10": 1.54}, "bader_charge_e": -1.34, "bader_charges_e": {"C1": -0.16, "C3": -0.15, "C5": -0.56, "C7": 0.05, "C10": -0.56}, "work_function_eV": {"clean": 4.06, "with_it": 3.83}, "largest_move_of_a_slab_atom_Å": 0.51, "wavenumbers_cm-1": "92 94 142 234 265 318 461 575 671 740 765 834 883 898 909 963 984 999 1005 1070 1126 1158 1240 1241 1319 1426 1476 2850 2879 2968 2971 3074 3093", "poses_and_their_eV_above_it_on_the_structures_mesh": [["C to 1 Al (×2)", 0.0], ["C to 1 Al (×4)", 0.13], ["C to 1 Al (×3)", 0.2]], "structure_Å": "C1 0.00 0.00 2.42; H2 1.06 0.18 2.59; C3 -0.98 0.96 2.42; H4 -0.81 2.03 2.59; C5 -2.31 0.35 2.22; H6 -3.12 0.85 2.77; C7 -2.07 -1.12 2.62; H8 -2.19 -1.24 3.71; H9 -2.78 -1.83 2.15; C10 -0.60 -1.34 2.22; H11 -0.09 -2.15 2.77; Al(s) -2.85 0.59 0.24; Al(s) -0.36 -1.88 0.25"}, "run_times": ["a search for a fragment's poses with the learned potential PET-MAD (99 atoms): 702 s on 16 vCPUs (AMD EPYC).", "relaxations with a learned potential, and not DFT (99 atoms): 21 s on one shared H100.", "rev-vdW-DF2 relaxation of a slab, 6 runs (88 to 99 atoms): 45 to 292 s each on 16 vCPUs (AMD EPYC).", "rev-vdW-DF2 single point on a slab, with a search for lower electronic states, 3 runs (88 to 99 atoms): 29 to 243 s each on 16 vCPUs (AMD EPYC).", "r²SCAN+rVV10 single point on a slab, with a search for lower electronic states, 2 runs (88 to 99 atoms): 112 to 130 s each on 16 vCPUs (AMD EPYC).", "optB88-vdW single point on a slab, with a search for lower electronic states, 2 runs (88 to 99 atoms): 32 to 45 s each on 16 vCPUs (AMD EPYC).", "RPBE single point on a slab, with a search for lower electronic states, 2 runs (88 to 99 atoms): 34 to 35 s each on 16 vCPUs (AMD EPYC).", "rev-vdW-DF2 force constants of an adsorbate by finite differences in the DFT code, 2 runs (99 atoms): 777 to 2,283 s each on 16 vCPUs (AMD EPYC, Intel Xeon)."]}